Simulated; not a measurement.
{"formula": "Li9Al4Sn5", "space_group": "P-3m1", "property": "surface energy and work function", "of": {"face": "(1 0 -1 1)", "terminations": ["half a plane of Sn, with Li at 0.19 Å beneath it as cut", "half a plane of Sn, with Li at 0.25 Å and Li at 0.45 Å beneath it as cut"]}, "method": {"name": "r²SCAN on a slab", "program": "dft", "known_error": "In our r²SCAN tests, work functions were 0.2 eV too low on average and up to 0.7 (37 faces of 16 crystals), and five elements' mean surface energies within 21% of measurement; compounds' are untested."}, "notes": ["The surface stress is rough: in our test on one face of a metal, it went from 0.8 to 1.9 N/m with the mesh and the thickness.", "The cut leaves half of one plane on each side, and a face that ends in a whole plane can have very different values.", "The slab's two sides differ, so its energy and stress are their means, and any pair of numbers is in the order of the terminations.", "The slab is bare and stoichiometric. A learned potential (PET-OMat) chose its cut and starting positions, from which r²SCAN relaxed it, with its middle held. A reconstruction may have been missed, and no other thickness was tried.", "The values leave out spin–orbit coupling."], "caution": "Some of these results are doubtful; see the notes after them.", "values": {"mean_surface_energy_J_per_m2": 0.5, "work_function_eV": [3.88, 3.76], "mean_tensile_surface_stress_averaged_over_directions_N_per_m": 1.4, "outer_atoms_move_out_from_slab_middle_A": [{"Sn": -0.19}, {"Sn": -0.17}]}, "structure": {"cell": {"a": 4.646, "c": 18.578}, "sites": [["Li", "1a", 0, 0, 0], ["Li", "2c", 0, 0, 0.1627], ["Li", "2d", "1/3", "2/3", 0.2334], ["Li", "2d", "1/3", "2/3", 0.4112], ["Li", "2d", "1/3", "2/3", 0.5548], ["Al", "2c", 0, 0, 0.3421], ["Al", "2d", "1/3", "2/3", 0.0612], ["Sn", "1b", 0, 0, 0.5], ["Sn", "2d", "1/3", "2/3", 0.7142], ["Sn", "2d", "1/3", "2/3", 0.9067]], "relaxed_in": "r²SCAN", "starting_structure": "a calculated one from the Open Quantum Materials Database", "slab": {"atoms": 108, "thickness_A": 11.8, "surface_cell": {"a": 9.29, "b": 19.15, "gamma": 83.0}}}, "ground_state": {"method": "r²SCAN", "program": "dft", "energy_above_hull_meV_per_atom": 112, "magnetic_order": "none"}, "notes_on_the_results": {"notes": ["Relaxing forms new Li–Li bonds of 3.02 Å in place of severed ones.", "It moves Li atoms by up to 1.6 Å, so the values are of a face that has rearranged, and may no longer end as it was cut.", "Relaxed in a learned potential, the crystal itself gains a little by distorting, which may have lowered this surface energy by up to 0.03 J/m².", "The cut breaks 20.9 Li–Sn (2.85 to 3.53 Å), 12.5 Li–Al (2.91 to 3.36 Å), 7.9 Li–Li (2.76 to 3.02 Å), 6.2 Al–Sn (2.75 to 2.88 Å) and 0.6 Sn–Sn (3.58 Å) bonds per nm², for the two new faces together.", "Another cut of this face gives 0.54 J/m², as the mean of its two sides.", "Another cut of this face gives 0.47 J/m²."]}, "run_times": {"this_property": ["The learned potential PET-OMat, first guess at the structure, which DFT may not use (18 atoms): 10 s on 4 vCPUs (Intel Xeon).", "The learned potential PET-OMat, screening and relaxations of candidate slabs, 4 runs: from 2.7 min (at most 112 atoms, 1 face) to 10 min (at most 112 atoms, 13 faces) on 16 vCPUs (AMD EPYC), summing to 19 min.", "r²SCAN relaxation in a fixed cell, 6 runs (cell with vacuum): from 21 s (18 atoms, 64 k-points, 5 steps) to 8.2 min (108 atoms, 8 k-points, 11 steps) on 16 vCPUs, summing to 18 min.", "r²SCAN single point, 11 runs: from 13 s (18 atoms, 144 k-points, cell with vacuum) to 3.2 min (108 atoms, 18 k-points, cell with vacuum) on 16 vCPUs, summing to 13 min.", "Together these used 14 vCPU-hours.", "These runs were for 6 cuts of its faces together."]}}